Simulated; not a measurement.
{"formula": "Ge", "space_group": "P6_3/mmc", "property": "infrared spectrum", "method": {"name": "r²SCAN, from the harmonic vibrations at Γ and the Born charges", "program": "dft", "known_error": "In our tests of r²SCAN on 200 measured infrared and Raman lines of 41 crystals, half of the frequencies were within 1.6% and nine in ten within 7%, soft ones worst, but no intensity was compared with a measurement."}, "caution": "Some of these results are doubtful; see the notes after them.", "structure": {"cell": {"a": 4.004, "c": 13.144}, "sites": [["Ge", "4e", 0, 0, 0.0932], ["Ge", "4f", "1/3", "2/3", 0.1559]], "relaxed_in": "r²SCAN", "starting_structure": "a calculated one from the Materials Project"}, "values": {"infrared_active_lines": 2, "strongest_line_cm-1": null}, "measured": ["The measured highest Raman-active phonon that isn't an LO mode is 299 cm⁻¹, by Raman spectroscopy (Kiefer et al., Journal of Materials Chemistry, 2010).", "A measured frequency includes anharmonicity, which a harmonic one leaves out, and a mode that the measurement doesn't see can lie higher."], "ground_state": {"method": "r²SCAN", "program": "dft", "energy_above_hull_meV_per_atom": 8, "magnetic_order": "none"}, "notes_on_the_results": {"notes": ["In r²SCAN the least direct gap is only 0.27 eV, which is too small for us to rely on the response to a field. So the spectrum's numbers are only as calculated, and none but the number of lines counts as a value.", "By symmetry, the optical modes are 2A1g + 2E1g + 2E2g, seen in Raman spectra alone; A2u + E1u, seen in infrared spectra alone; and 2B1g + 2B2u + 2E2u, seen in neither.", "Of the other modes, the infrared spectrum forbids those at 56, 62, 135, 137, 238, 278, 283, 286, 287 and 296 cm⁻¹.", "The lines are at their harmonic, transverse frequencies. Stability away from Γ wasn't calculated. Only some are described one by one, mostly the strongest. Intensities are areas, averaged over directions and for a mole of the formula as it's written. A relative one has the largest as 100, and is null where symmetry forbids the line. Brackets give the direction of the field that is absorbed. A line with no motion named may still stretch bonds.", "The remaining notes are on the crystal's structure and ground state.", "Another structure of this formula, a measured one (COD 9011999) in space group Fd-3m, lies 7 meV per atom below the crystal.", "In r²SCAN, a gap as narrow as this crystal's is often half the real one, or less."]}, "run_times": {"this_property": ["r²SCAN DFPT Γ-point phonons, permittivity and Born charges with their ground state (8 atoms, 243 k-points, 5,408-point k-mesh for the field's response in a reduced basis): 14 min on 16 vCPUs (AMD EPYC)."]}}